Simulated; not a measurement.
{"formula": "TiSnSe", "space_group": "P4/nmm", "property": "Mössbauer parameters", "of": {"nucleus": "119Sn"}, "method": {"name": "r²SCAN", "program": "dft", "known_error": "In our tests its isomer shifts missed 27 measured ones by 0.12 mm/s on average, and its splittings were typically a quarter off, and too large for tin(II)."}, "notes": ["The parameters are for atoms at rest. Velocities are for the γ ray of 23.87 keV. The splitting has the sign of eQVzz, for the excited level's tabulated quadrupole moment Q of −132 mb (Stone, IAEA, INDC(NDS)-0833, 2021).", "The hyperfine field rests on the calculated magnetic order, leaves out its orbital and dipolar parts, and isn't given as a value. At Sb in Pd₂MnSb it was 15% too large (Phys. Rev. C 13, OSTI 7362589).", "The isomer shift is against CaSnO₃ or SnO₂, from the density at the nucleus by a straight line that is fitted to the measured shifts of 27 sites. How well it ranks similar crystals hasn't been tested.", "Spin–orbit coupling is left out, which can move the gradients at and beside Sn. In our tests it moved some heavy elements' by next to nothing, and Bi's in Bi₂Se₃ by over half.", "The gradients are those of the magnetic state, whose order, uneven filling of the orbitals or slight distortion can give a site a gradient or an asymmetry that the structure's symmetry forbids."], "caution": "The crystal's structure or ground state is in some doubt; see the notes after the results.", "structure": {"origin_choice": 2, "cell": {"a": 3.899, "c": 8.027}, "sites": [["Ti", "2c", 0.25, 0.25, 0.2829], ["Sn", "2a", 0.75, 0.25, 0], ["Se", "2c", 0.25, 0.25, 0.6182]], "relaxed_in": "r²SCAN", "starting_structure": "a guess, made by putting other elements into a known structure and scaling its cell"}, "values": {"sites": {"Sn": {"isomer_shift_mm_per_s": 1.9, "quadrupole_splitting_mm_per_s": 1.06, "Vzz_1e21_V_per_m2": -12.8, "asymmetry": 0, "Vzz_axis": "along c", "contact_hyperfine_field_T": null}}}, "ground_state": {"method": "r²SCAN", "program": "dft", "energy_above_hull_meV_per_atom": 287, "magnetic_order": "ferromagnetic", "kind_of_order_is_decided_in_this_method": false}, "notes_on_the_results": {"notes": ["At Sn the calculation gives a contact hyperfine field of −12.8 T, counted as positive along the crystal's net spin moment.", "By Löwdin's projections, Sn's valence shell holds 1.32 s and 2.86 p electrons, of which the p orbital along the axis of Vzz holds 1.13 electrons, and the two across it 0.86 each on average. These counts move charge from anions to cations, so they compare only between sites with like neighbours, and to about 0.03 electron. In our tests such counts followed large changes of a gradient, but not always those of about 10%. In a few test crystals an s electron was worth about +3.6 mm/s of shift, and a p electron −0.4.", "The remaining notes are on the crystal's structure and ground state.", "The magnetic order is undecided, since the lowest states are too close to rank with confidence. DFT often gives a metal weak moments that the real one lacks, so this one's may not be real."]}, "run_times": {"this_property": ["r²SCAN single point with electric field gradients, 2 runs (6 atoms, spin-polarised): 28 s (1,536 k-points) and 41 s (3,150 k-points) on 16 vCPUs (AMD EPYC).", "r²SCAN single point (6 atoms, 784 k-points, spin-polarised): 53 s on 4 vCPUs (AMD EPYC).", "Together these used 22 vCPU-minutes."]}}